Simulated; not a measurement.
{"material": "amorphous Sb₃₁As₅Te₆₄", "family": "selector and phase-change alloys", "design": {"base": "Te", "second": "Sb", "second_percent": 31, "third": "As", "third_percent": 5, "fourth": null, "fourth_percent": 0}, "nominal_atomic_percent": {"As": 5.0, "Sb": 31.0, "Te": 64.0}, "method": "One cell of this glass, which learned potentials quenched from the melt and DFT then relaxed. One cell's values scatter about the glass's. The melts were cooled under a load, which was chosen to bring six trial glasses near their measured densities. So fast a quench leaves more disorder than a real glass has, and the composition may really crystallise or unmix. VASP then calculated the cells in r²SCAN+rVV10 at one k-point, without spin. A cell counts as relaxed if no force is over 0.15 eV/Å. A learned potential proposes how the ions follow a strain or a field, and directions in which it slides are pinned. That can leave one cell's modulus a fifth too high. The moduli are Voigt's averages, an upper bound. Neighbours are counted within 0.4 Å of the sum of their covalent radii but not across four-membered rings, and their means are over the atoms. The mean bond length averages each kind of bond's median. The formation energy is from the elements' crystals and molecules, whose runs had their own cutoff and k-meshes, with no correction. The electrons' responses are plain r²SCAN's. The spectrum is of independent electrons on a finer mesh, with the empty bands raised by HSE06's shift. Tauc's line is fitted where α is 100,000 to 400,000 per cm. The index is at 1550 nm, from that spectrum alone. The index leaves out the defects' absorption, below the Tauc gap or under 0.25 eV in r²SCAN. A nearly gapless cell's index can be a fifth from the others'.", "check_against_measurements": {"summary": "Against measurements on chalcogenide films and glasses, this method's mean error, and its root-mean-square error in a change, were: density 3% low and 4% (32 cases, and 1 with no value); Young's modulus 14% low and 20% (32 cases); index 7% high and 11% (18 cases); dielectric constant κ 4% high and 24% (8 cases, and 2 with no value); Tauc gap 22% low and 29% (27 cases). Over amorphous materials of all sorts, they were 1% high and 2% for 50 bond lengths, and 1% high and 13% for 53 coordination numbers. Between like materials the Tauc gap did no better than predicting no change. There were too few cases to judge dielectric constant κ. No formation energy or thermal conductivity was compared.", "properties": {"density": {"bar": "met", "least_change_taken_as_resolved": "10%"}, "Young's modulus": {"bar": "missed, with an error in a change of 20%, against a bar of 13% and 44% for predicting no change", "least_change_taken_as_resolved": "22%"}, "refractive index": {"bar": "missed, with an error in a change of 11%, against a bar of 3.5% and 22% for predicting no change", "least_change_taken_as_resolved": "13%"}, "mean bond length": {"bar": "missed, with an error in a change of 2.7% among films, against a bar of 2% and 22% for predicting no change", "least_change_taken_as_resolved": "4%"}, "mean coordination number": {"bar": "missed, with an error in a change of 13% (15% among films), against a bar of 10% and 69% for predicting no change", "least_change_taken_as_resolved": "17%"}}, "failed": {"Tauc gap, between like materials": "an error in a change of 29%, against a bar of 9% and 24% for predicting no change"}}, "atoms_in_the_cell": {"As": 5, "Sb": 31, "Te": 64}, "density_g_per_cm3": 5.887, "mean_coordination": 2.72, "mean_bond_length_angstrom": 2.896, "formation_energy_ev_per_atom": 0.043, "failures": ["It gave no elastic constants. The learned potential, which proposes the ions' moves, kept sliding into other minima."], "structure_from_the_learned_potential": {"cubic_cell_side_angstrom": 14.953, "positions_angstrom": {"As": [[7.009, 9.918, 7.727], [5.005, 11.327, 13.35], [12.07, 2.125, 1.472], [6.406, 12.163, 8.545], [9.94, 4.394, 12.155]], "Sb": [[11.356, 7.214, 14.689], [9.216, 3.48, 8.797], [3.606, 9.738, 2.249], [0.315, 7.256, 2.859], [4.652, 8.644, 8.177], [10.756, 12.595, 0.874], [14.047, 14.208, 12.635], [4.666, 6.549, 13.354], [10.044, 14.703, 10.596], [1.389, 2.703, 3.504], [1.782, 13.027, 1.098], [1.923, 13.368, 4.922], [12.528, 3.914, 3.473], [5.654, 14.495, 11.387], [8.593, 4.723, 2.842], [0.202, 12.146, 9.133], [13.285, 7.892, 8.194], [8.791, 12.284, 4.97], [13.261, 10.45, 13.149], [13.433, 14.414, 4.365], [5.435, 2.832, 9.421], [1.785, 4.444, 11.517], [1.888, 0.778, 9.916], [11.725, 11.208, 5.998], [4.946, 0.953, 3.358], [10.247, 5.935, 10.041], [6.73, 8.39, 3.402], [6.287, 6.019, 7.024], [12.075, 4.569, 13.728], [8.458, 6.08, 13.686], [2.87, 0.072, 14.156]], "Te": [[2.713, 10.458, 14.605], [8.097, 12.034, 2.084], [4.075, 12.915, 3.028], [6.315, 4.249, 13.384], [4.078, 7.004, 4.829], [14.065, 8.064, 14.777], [0.224, 1.745, 14.01], [7.175, 6.073, 9.733], [0.974, 6.094, 5.424], [11.373, 0.72, 13.02], [6.899, 9.883, 14.478], [7.727, 14.901, 5.067], [12.705, 11.439, 3.377], [3.761, 10.35, 10.294], [13.991, 2.28, 5.34], [10.09, 2.759, 4.888], [7.222, 12.108, 11.074], [0.249, 0.537, 2.056], [11.361, 1.65, 9.001], [10.656, 4.749, 6.731], [14.412, 1.933, 11.243], [13.826, 12.661, 0.147], [1.243, 3.504, 8.693], [6.269, 11.054, 5.473], [3.858, 2.391, 11.855], [10.537, 10.554, 13.797], [3.044, 6.775, 2.017], [4.787, 0.197, 8.605], [9.788, 3.165, 0.568], [14.327, 10.523, 6.913], [7.791, 1.431, 11.421], [2.911, 12.255, 7.33], [12.677, 12.472, 10.677], [14.889, 14.724, 7.957], [13.97, 6.082, 11.865], [11.075, 0.196, 2.943], [2.284, 5.418, 14.361], [2.836, 1.025, 5.578], [1.035, 10.268, 3.248], [3.792, 6.226, 10.687], [6.87, 3.218, 6.451], [7.367, 8.288, 12.139], [3.179, 9.667, 5.977], [3.683, 2.372, 1.286], [11.753, 13.916, 6.747], [8.364, 6.876, 5.168], [10.908, 6.583, 2.483], [10.396, 10.188, 9.622], [5.66, 3.727, 3.926], [10.31, 8.352, 7.575], [1.965, 13.306, 11.855], [6.592, 6.397, 1.392], [12.044, 8.433, 11.181], [5.552, 13.608, 14.552], [1.215, 9.226, 10.645], [14.73, 4.571, 1.618], [3.661, 4.056, 7.517], [9.211, 14.351, 14.182], [7.66, 0.485, 2.284], [1.259, 7.374, 8.557], [13.012, 5.079, 9.391], [8.664, 13.365, 7.854], [13.21, 6.899, 5.497], [9.317, 9.488, 2.672]]}}, "structure_relaxed_by_dft": {"cubic_cell_side_angstrom": 15.145, "positions_angstrom": {"As": [[7.141, 10.25, 7.732], [5.069, 11.517, 13.335], [12.418, 2.156, 1.71], [6.415, 12.419, 8.652], [10.201, 4.392, 12.595]], "Sb": [[11.293, 7.395, 0.064], [9.319, 3.671, 8.942], [3.695, 9.998, 2.222], [0.471, 7.171, 2.926], [4.813, 8.85, 8.174], [10.764, 13.079, 0.793], [14.16, 14.333, 12.64], [4.654, 6.603, 13.293], [10.15, 14.922, 10.67], [1.5, 2.5, 3.488], [1.762, 13.067, 1.027], [1.941, 13.424, 4.914], [12.914, 3.947, 3.719], [5.729, 14.754, 11.521], [8.992, 4.898, 3.126], [0.204, 12.145, 9.272], [13.752, 8.133, 8.309], [8.87, 12.725, 5.129], [13.42, 10.536, 13.444], [13.597, 14.46, 4.423], [5.285, 2.811, 9.339], [1.787, 4.376, 11.717], [1.892, 0.62, 9.999], [11.82, 11.214, 5.992], [5.124, 0.964, 3.138], [10.683, 5.854, 10.437], [6.932, 8.531, 3.346], [6.186, 6.123, 7.059], [12.193, 4.768, 14.317], [8.478, 6.268, 13.712], [2.728, 0.156, 14.294]], "Te": [[2.853, 10.589, 14.699], [8.292, 12.316, 2.103], [4.105, 12.956, 3.046], [6.452, 4.383, 13.382], [4.098, 6.928, 4.785], [13.801, 8.56, 0.456], [0.105, 1.705, 14.157], [7.424, 6.441, 9.6], [1.142, 6.175, 5.558], [11.466, 0.862, 13.053], [7.0, 10.105, 14.457], [7.756, 0.164, 4.966], [12.773, 11.664, 3.403], [3.737, 10.447, 10.295], [14.381, 2.196, 5.425], [10.519, 2.833, 5.132], [7.302, 12.264, 11.131], [0.221, 0.41, 2.04], [11.29, 1.621, 8.866], [10.894, 4.98, 6.981], [14.431, 1.969, 11.436], [14.07, 12.795, 0.069], [1.214, 3.394, 8.896], [6.423, 11.212, 5.393], [3.9, 2.171, 12.009], [10.65, 10.979, 13.923], [3.203, 6.826, 2.008], [4.559, 0.149, 8.626], [10.196, 3.333, 0.82], [14.497, 10.657, 6.905], [7.883, 1.451, 11.345], [2.949, 12.28, 7.293], [12.858, 12.394, 10.744], [15.091, 14.706, 8.072], [14.438, 6.213, 11.972], [11.192, 0.329, 3.159], [2.246, 5.627, 14.454], [2.961, 0.869, 5.475], [1.05, 10.434, 3.007], [3.939, 5.902, 10.663], [6.918, 3.323, 6.534], [7.129, 8.502, 12.051], [3.359, 9.762, 5.87], [3.684, 2.371, 1.093], [11.939, 13.916, 6.806], [8.357, 7.166, 5.404], [11.149, 6.775, 2.887], [9.991, 9.89, 10.728], [5.776, 3.677, 3.889], [10.138, 8.397, 8.467], [1.809, 13.422, 11.987], [7.053, 6.41, 1.369], [11.969, 8.161, 12.016], [5.52, 13.863, 14.489], [1.403, 8.934, 10.953], [15.017, 4.614, 1.632], [3.483, 4.009, 7.456], [9.216, 14.797, 14.258], [7.923, 0.578, 2.158], [1.37, 7.522, 8.514], [13.316, 5.194, 9.578], [8.508, 13.82, 7.894], [13.484, 7.015, 5.731], [9.42, 9.706, 2.589]]}}, "run_times": ["melt and quench on a learned NEP in LAMMPS, and an anneal on PET-MAD-S 1.6, 6 runs (100 atoms): 632 to 905 s each on 4 vCPUs (Intel Xeon).", "r²SCAN+rVV10 relaxation in VASP, 6 runs (100 atoms): 872 to 2,457 s each on 16 vCPUs (AMD EPYC, Intel Xeon).", "r²SCAN response to a field in VASP, with no result, 3 runs: 99 to 125 s each on 16 vCPUs (AMD EPYC).", "r²SCAN+rVV10 elastic constants in VASP, 5 runs (100 atoms): 1,282 to 1,897 s each on 16 vCPUs (AMD EPYC, Intel Xeon).", "HSE06 levels in VASP, 4 runs (100 atoms): 160 to 280 s each on 16 vCPUs (AMD EPYC, Intel Xeon).", "r²SCAN optical spectrum in VASP, 4 runs (100 atoms): 731 to 838 s each on 16 vCPUs (AMD EPYC).", "r²SCAN response to a field in VASP (100 atoms): 21,191 s on 16 vCPUs (AMD EPYC).", "r²SCAN+rVV10 elastic constants in VASP, with no result: 454 s on 16 vCPUs (AMD EPYC)."]}